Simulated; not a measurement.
{"formula": "MnSb2N4H8S4", "space_group": "C2/c", "property": "band gap and magnetic moments under pressure", "method": {"name": "r²SCAN+rVV10, from cells of slightly less and more volume with the shape and atoms relaxed, at 0 K", "program": "dft", "known_error": "In our tests of r²SCAN on nine mostly stiff crystals without moments, the gap's dE/d ln V was on average 1.0 eV from the measured one and its dE/dP 7 meV per GPa, though a soft crystal's error per GPa can be many times that, and those tests say nothing of a magnet's slopes."}, "notes": ["Its molecules, chains or layers are only weakly bound to one another, so the modulus, and any slope per GPa, is rough.", "The slopes leave out spin–orbit coupling, which can change them.", "The remaining notes are on the crystal's structure and ground state.", "Without a U, the gap in r²SCAN+rVV10 of a compound with moments on an open d shell can be several times too narrow.", "r²SCAN+rVV10 can choose the wrong magnetic order, or give one to a crystal that really has none."], "structure": {"cell": {"a": 19.521, "b": 4.354, "c": 11.715, "beta": 92.6}, "sites": [["Mn", "4a", 0, 0, 0], ["Sb", "8f", 0.1973, 0.1344, 0.1397], ["N", "8f", 0.0352, 0.3629, 0.3789], ["N", "8f", 0.0682, 0.3669, 0.9269], ["H", "8f", -0.009, 0.4367, 0.3377], ["H", "8f", 0.0658, 0.2674, 0.3195], ["H", "8f", 0.0975, 0.2732, 0.8653], ["H", "8f", 0.1008, 0.4482, 0.9906], ["S", "8f", 0.0947, 0.1707, 0.6538], ["S", "8f", 0.2055, 0.2512, 0.3458]], "relaxed_in": "r²SCAN+rVV10", "starting_structure": "a measured one from the Crystallography Open Database"}, "values": {"gap_slope_with_pressure_meV_per_GPa": -225, "gap_slope_with_log_volume_eV": 6.4, "least_direct_gap_slope_with_log_volume_eV": 4.75, "log_moment_slope_with_log_volume": 0.03, "hydrostatic_bulk_modulus_GPa": 28.4}, "ground_state": {"method": "r²SCAN+rVV10", "program": "dft", "energy_above_hull_meV_per_atom": 109, "band_gap_eV": 1.03, "band_gap_with_spin_orbit_eV": 1.0, "magnetic_order": "antiferromagnetic"}, "notes_on_the_results": {"notes": ["With 2% less and more volume (steps of 0.02 in ln V), and the shape and atoms relaxed, in the same magnetic order, the pressure changes by +0.60 and −0.54 GPa, which is a bulk modulus of 28.4 GPa. Each 1% of volume changes a by 0.16%, b by 0.39% and c by 0.46%, and the angles too.", "The r²SCAN+rVV10 gap changes by −129 meV when squeezed and by +126 meV when stretched, so dE/d ln V is 6.40 eV and dE/dP is −225.0 meV per GPa.", "The least direct gap changes by −101 meV when squeezed and by +89 meV when stretched, so its dE/d ln V is 4.75 eV and its dE/dP is −167.2 meV per GPa.", "The integral of the spin density's size, which is 0.26 μB per atom, changes by −0.07% when squeezed and by +0.06% when stretched, so d ln m/d ln V is 0.03."]}, "run_times": {"this_property": ["r²SCAN+rVV10 relaxation in a fixed cell, 9 runs (38 atoms, 80 k-points, spin-polarised): from 61 s (3 steps) to 2.2 min (7 steps) on 16 vCPUs, summing to 14 min.", "r²SCAN+rVV10 single point with band energies, 3 runs (38 atoms, 80 k-points, bands at 34 k-points, spin-polarised): 41 to 43 s each on 16 vCPUs (AMD EPYC), summing to 2.1 min.", "Together these used 4.4 vCPU-hours."]}}